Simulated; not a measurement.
{"formula": "Cs2FeF5", "space_group": "P4/mmm", "property": "magnetic ground state among collinear orders", "method": {"name": "r²SCAN+U (U = 2.5 eV on Fe)", "program": "dft", "known_error": "On oxides and halides with a U in our tests, it told rightly whether a magnet has a net moment or is an antiferromagnet in 158 of 184, missed measured ordered moments by 0.3 μB on average, and gave an order to 10 of 11 that really have none. Its competing phases and elements may have used any of our builds. Put on one zero, their energies agreed within 0.13 meV per atom in nine of ten, but about one magnetic run in fifty ended in another state."}, "notes": ["The moments are spins alone, and a site's is that within a sphere whose radius is about 0.4 of its atom's shortest bond.", "A label such as F2 counts that element's sites, in the structure's order.", "In our tests on five chlorides and bromides, the gap in r²SCAN with a U was up to 1.5 eV too narrow. We have tested no fluoride, whose gap may be several eV too narrow."], "caution": "Some of these results are doubtful; see the notes after them.", "structure": {"cell": {"a": 6.595, "c": 4.028}, "sites": [["Cs", "2e", 0, 0.5, 0.5], ["Fe", "1a", 0, 0, 0], ["F", "1b", 0, 0, 0.5], ["F", "4j", 0.2058, 0.2058, 0]], "relaxed_in": "r²SCAN+U (U = 2.5 eV on Fe)", "starting_structure": "a calculated one from the Open Quantum Materials Database"}, "values": {"magnetic_order": "antiferromagnetic", "kind_of_order_is_decided_in_this_method": true, "net_moment_μB_per_formula_unit": 0.0, "site_moments_μB": {"Fe": [4.05, -4.05], "F2": [0.1, -0.1]}, "list_of_orders": [{"order": "the ground state's order (spins opposed in all of the Fe–Fe pairs at 4.04 Å and all at 6.59 Å)", "energy_meV_per_magnetic_atom": -46}, {"order": "spins opposed in all of the Fe–Fe pairs at 4.04 Å and half at 6.59 Å", "energy_meV_per_magnetic_atom": -46}, {"order": "spins opposed in all of the Fe–Fe pairs at 4.04 Å and none at 6.59 Å", "energy_meV_per_magnetic_atom": -46}, {"order": "spins opposed in none of the Fe–Fe pairs at 4.04 Å and all at 6.59 Å", "energy_meV_per_magnetic_atom": -0.1}, {"order": "parallel spins", "energy_meV_per_magnetic_atom": 0}]}, "ground_state": {"method": "r²SCAN+U", "program": "dft", "energy_above_hull_meV_per_atom": 0}, "notes_on_the_results": {"notes": ["By their coarse meshes of k-points, the list's energies can be several meV off.", "Spins are opposed in all of the Fe–Fe pairs at 4.03 Å. The spins form alternating (111) layers, 3.0 Å apart. The pairs that F bridges at over 140° are Fe–F–Fe at 4.03 Å (180°), all opposed.", "This is the lowest state found from seven collinear starts. The list's distances and energies, per Fe, are from rougher runs with fewer k-points, on the structure relaxed from parallel spins. With the two compared states relaxed and with the full k-points, this state lies 47 meV per Fe below parallel spins. The list leaves out further states, from 0.0 up."]}}